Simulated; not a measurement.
{"formula": "ZnFe2F6", "space_group": "P4_2/mnm", "property": "infrared spectrum", "method": {"name": "r²SCAN+U (U = 2.5 eV on Fe), from the harmonic vibrations at Γ and the Born charges, with those charges from Berry phases, and with the electronic permittivity in HSE06", "program": "dft", "known_error": "In our tests of r²SCAN on 200 measured infrared and Raman lines of 41 crystals, half of the frequencies were within 1.6% and nine in ten within 7%, soft ones worst, but no intensity was compared with a measurement; none of those tests was on a magnet."}, "notes": ["In our tests HSE06's electronic permittivity was 5% below the measured one in MnO, and 7 to 25% below PBEsol+U's in four oxides.", "By symmetry, the optical modes are 4A1g + 2B1g + 4B2g + 6Eg, seen in Raman spectra alone; 4A2u + 8Eu, seen in infrared spectra alone; and A1u + 2A2g + 5B1u + B2u, seen in neither.", "Only a few kinds of bond are examined in naming a mode's motion, so it may also stretch others.", "The lines are at their harmonic, transverse frequencies. Stability away from Γ wasn't calculated. Intensities are areas, averaged over directions and for a mole of the formula as it's written. A relative one has the largest as 100, and is null where symmetry forbids the line. Brackets give the direction of the field that is absorbed. Only the main shares of the kinetic energy are given.", "The remaining notes are on the crystal's structure and ground state.", "In our tests on five chlorides and bromides, the gap in r²SCAN with a U was up to 1.5 eV too narrow. We have tested no fluoride, whose gap may be several eV too narrow.", "r²SCAN+U can choose the wrong magnetic order, or give one to a crystal that really has none."], "structure": {"cell": {"a": 4.701, "c": 9.768}, "sites": [["Zn", "2a", 0, 0, 0], ["Fe", "4e", 0, 0, 0.3336], ["F", "4f", 0.2987, 0.2987, 0], ["F", "8j", 0.3022, 0.3022, 0.3373]], "relaxed_in": "r²SCAN+U (U = 2.5 eV on Fe)", "starting_structure": "a calculated one from the Alexandria database"}, "values": {"infrared_active_lines": 12, "strongest_line_cm-1": 410, "its_intensity_km_per_mol": 804, "total_intensity_km_per_mol": 2118, "highest_polar_longitudinal_frequency_cm-1": 533, "lines": [{"frequency_cm-1": 62, "symmetry": "B1g", "relative_intensity": null, "raman_active": true, "kinetic_energy": "F 100%"}, {"frequency_cm-1": 89, "symmetry": "Eu (⊥ c)", "relative_intensity": 0, "raman_active": false, "kinetic_energy": "Zn 56%, F 23%, Fe 21%"}, {"frequency_cm-1": 103, "symmetry": "Eg", "relative_intensity": null, "raman_active": true, "kinetic_energy": "Fe 76%, F 24%"}, {"frequency_cm-1": 118, "symmetry": "A2g", "relative_intensity": null, "raman_active": false, "kinetic_energy": "F 100%"}, {"frequency_cm-1": 130, "symmetry": "B1u", "relative_intensity": null, "raman_active": false, "kinetic_energy": "Fe 48%, Zn 34%, F 18%"}, {"frequency_cm-1": 132, "symmetry": "A1u", "relative_intensity": null, "raman_active": false, "kinetic_energy": "F 100%"}, {"frequency_cm-1": 150, "symmetry": "Eu (⊥ c)", "relative_intensity": 6, "raman_active": false, "kinetic_energy": "F 80%, Zn 19%"}, {"frequency_cm-1": 159, "symmetry": "Eg", "relative_intensity": null, "raman_active": true, "kinetic_energy": "F 88%"}, {"frequency_cm-1": 170, "symmetry": "Eu (⊥ c)", "relative_intensity": 47, "raman_active": false, "kinetic_energy": "F 74%, Fe 22%"}, {"frequency_cm-1": 189, "symmetry": "B2u", "relative_intensity": null, "raman_active": false, "kinetic_energy": "F 100%"}, {"frequency_cm-1": 194, "symmetry": "B1u", "relative_intensity": null, "raman_active": false, "kinetic_energy": "Zn 44%, F 29%, Fe 27%"}, {"frequency_cm-1": 204, "symmetry": "Eu (⊥ c)", "relative_intensity": 0, "raman_active": false, "kinetic_energy": "Zn 50%, Fe 26%, F 24%"}, {"frequency_cm-1": 208, "symmetry": "B2g", "relative_intensity": null, "raman_active": true, "kinetic_energy": "Fe 65%, F 35%"}, {"frequency_cm-1": 209, "symmetry": "Eg", "relative_intensity": null, "raman_active": true, "kinetic_energy": "Fe 73%, F 27%"}, {"frequency_cm-1": 210, "symmetry": "B1g", "relative_intensity": null, "raman_active": true, "kinetic_energy": "F 100%"}, {"frequency_cm-1": 228, "symmetry": "A2u (∥ c)", "relative_intensity": 3, "raman_active": false, "kinetic_energy": "Zn 71%, Fe 21%"}, {"frequency_cm-1": 229, "symmetry": "A2g", "relative_intensity": null, "raman_active": false, "kinetic_energy": "F 100%"}, {"frequency_cm-1": 247, "symmetry": "A1g", "relative_intensity": null, "raman_active": true, "kinetic_energy": "Fe 88%"}, {"frequency_cm-1": 253, "symmetry": "Eg", "relative_intensity": null, "raman_active": true, "kinetic_energy": "F 96%"}, {"frequency_cm-1": 261, "symmetry": "Eu (⊥ c)", "relative_intensity": 0, "raman_active": false, "kinetic_energy": "Fe 60%, Zn 32%"}, {"frequency_cm-1": 297, "symmetry": "Eu (⊥ c)", "relative_intensity": 0, "raman_active": false, "kinetic_energy": "F 91%", "motion": "stretches Fe–F and Zn–F"}, {"frequency_cm-1": 303, "symmetry": "A2u (∥ c)", "relative_intensity": 80, "raman_active": false, "kinetic_energy": "F 62%, Fe 33%", "motion": "stretches Fe–F"}, {"frequency_cm-1": 309, "symmetry": "Eg", "relative_intensity": null, "raman_active": true, "kinetic_energy": "F 89%", "motion": "stretches Fe–F"}, {"frequency_cm-1": 332, "symmetry": "A1g", "relative_intensity": null, "raman_active": true, "kinetic_energy": "F 90%", "motion": "stretches Zn–F and Fe–F"}, {"frequency_cm-1": 349, "symmetry": "B1u", "relative_intensity": null, "raman_active": false, "kinetic_energy": "F 84%", "motion": "stretches Fe–F"}, {"frequency_cm-1": 351, "symmetry": "A1g", "relative_intensity": null, "raman_active": true, "kinetic_energy": "F 99%", "motion": "stretches Fe–F"}, {"frequency_cm-1": 352, "symmetry": "B2g", "relative_intensity": null, "raman_active": true, "kinetic_energy": "F 95%", "motion": "stretches Zn–F"}, {"frequency_cm-1": 355, "symmetry": "A2u (∥ c)", "relative_intensity": 5, "raman_active": false, "kinetic_energy": "F 92%", "motion": "stretches Fe–F"}, {"frequency_cm-1": 386, "symmetry": "B1u", "relative_intensity": null, "raman_active": false, "kinetic_energy": "F 92%", "motion": "stretches Fe–F"}, {"frequency_cm-1": 393, "symmetry": "Eg", "relative_intensity": null, "raman_active": true, "kinetic_energy": "F 76%, Fe 24%", "motion": "stretches Fe–F"}, {"frequency_cm-1": 396, "symmetry": "Eu (⊥ c)", "relative_intensity": 22, "raman_active": false, "kinetic_energy": "F 79%, Fe 17%", "motion": "stretches Fe–F"}, {"frequency_cm-1": 410, "symmetry": "Eu (⊥ c)", "relative_intensity": 100, "raman_active": false, "kinetic_energy": "F 84%", "motion": "stretches Fe–F and Zn–F"}, {"frequency_cm-1": 452, "symmetry": "B2g", "relative_intensity": null, "raman_active": true, "kinetic_energy": "F 70%, Fe 30%", "motion": "stretches Fe–F"}, {"frequency_cm-1": 452, "symmetry": "B1u", "relative_intensity": null, "raman_active": false, "kinetic_energy": "F 77%", "motion": "stretches Fe–F and Zn–F"}, {"frequency_cm-1": 478, "symmetry": "A2u (∥ c)", "relative_intensity": 0, "raman_active": false, "kinetic_energy": "F 99%", "motion": "stretches Fe–F"}, {"frequency_cm-1": 486, "symmetry": "A1g", "relative_intensity": null, "raman_active": true, "kinetic_energy": "F 99%", "motion": "stretches Fe–F and Zn–F"}, {"frequency_cm-1": 510, "symmetry": "B2g", "relative_intensity": null, "raman_active": true, "kinetic_energy": "F 100%", "motion": "stretches Fe–F"}]}, "ground_state": {"method": "r²SCAN+U", "program": "dft", "energy_above_hull_meV_per_atom": 4, "magnetic_order": "antiferromagnetic"}, "notes_on_the_results": {"notes": ["The Born charges, as means over directions and each element's atoms, are 2.31 for Zn, 2.28 for Fe and −1.15 for F. A line's dipole needn't follow from the mean Born charges, since their principal values run from −1.58 to −0.71 for F."]}, "run_times": {"this_property": ["r²SCAN+U finite-difference Γ-point phonons with their ground state (18 atoms, 64 k-points, spin-polarised): 3.1 min on 16 vCPUs (AMD EPYC).", "r²SCAN+U single point with Berry-phase polarisation, 3 runs (18 atoms, 108 k-points, spin-polarised): 43 to 59 s each on 4 vCPUs (Intel Xeon), summing to 2.5 min.", "r²SCAN+U single point with Berry-phase polarisation, 10 runs (18 atoms, 108 k-points, spin-polarised): 30 to 69 s each on 16 vCPUs (Intel Xeon), summing to 7.2 min.", "HSE06 single point (18 atoms, 18 k-points, spin-polarised): 95 s on 16 vCPUs (Intel Xeon).", "HSE06 DFPT permittivity and Born charges with their ground state (18 atoms, 18 k-points, further k-points of its own for the field's response, spin-polarised): 11 min on 16 vCPUs (Intel Xeon).", "Together these used 6.3 vCPU-hours."]}}